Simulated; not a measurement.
{"formula": "Cu11Mg4O15", "space_group": "Pm", "property": "band gap", "method": {"name": "HSE06, without phonons or spin–orbit coupling", "program": "dft", "known_error": "In our tests on nine magnetic oxides of copper, HSE06's gap was always wider than the measured one, by 1.4 eV on average."}, "notes": ["Whether the gap is direct is judged in the zone of the magnetic cell, which is twice as large as the crystal's primitive cell and folds its bands.", "Excitations within a partly filled d shell can absorb light far below this gap.", "The remaining notes are on the crystal's structure and ground state.", "r²SCAN can choose the wrong magnetic order, or give one to a crystal that really has none."], "caution": "The crystal's structure or ground state is in some doubt; see the notes after the results.", "structure": {"cell": {"a": 9.401, "b": 3.981, "c": 16.02, "beta": 91.56}, "sites": [["Cu", "1a", 0, 0, 0], ["Cu", "1a", 0.0014, 0, 0.607], ["Cu", "1a", 0.0088, 0, 0.1988], ["Cu", "1a", 0.0149, 0, 0.4022], ["Cu", "1a", 0.3301, 0, 0.6436], ["Cu", "1a", 0.3455, 0, 0.4395], ["Cu", "1a", 0.6645, 0, 0.7965], ["Cu", "1a", 0.673, 0, 0.9991], ["Cu", "1a", 0.6769, 0, 0.5924], ["Cu", "1a", 0.6812, 0, 0.1996], ["Cu", "1a", 0.6891, 0, 0.3958], ["Cu", "1a", 0.9888, 0, 0.8046], ["Cu", "1b", 0.1613, 0.5, 0.7357], ["Cu", "1b", 0.1702, 0.5, 0.9336], ["Cu", "1b", 0.1752, 0.5, 0.5365], ["Cu", "1b", 0.1801, 0.5, 0.1334], ["Cu", "1b", 0.1866, 0.5, 0.3344], ["Cu", "1b", 0.4898, 0.5, 0.7314], ["Cu", "1b", 0.4965, 0.5, 0.9328], ["Cu", "1b", 0.5036, 0.5, 0.5271], ["Cu", "1b", 0.5072, 0.5, 0.1311], ["Cu", "1b", 0.5151, 0.5, 0.3282], ["Mg", "1a", 0.3279, 0, 0.8427], ["Mg", "1a", 0.3388, 0, 0.0418], ["Mg", "1a", 0.3492, 0, 0.2405], ["Mg", "1b", 0.8296, 0.5, 0.8912], ["Mg", "1b", 0.8309, 0.5, 0.6907], ["Mg", "1b", 0.8404, 0.5, 0.0903], ["Mg", "1b", 0.8469, 0.5, 0.49], ["Mg", "1b", 0.8499, 0.5, 0.2897], ["O", "1a", 0.1667, 0, 0.7509], ["O", "1a", 0.1812, 0, 0.9455], ["O", "1a", 0.1825, 0, 0.5537], ["O", "1a", 0.1902, 0, 0.1445], ["O", "1a", 0.1985, 0, 0.3476], ["O", "1a", 0.4759, 0, 0.7408], ["O", "1a", 0.4872, 0, 0.9429], ["O", "1a", 0.4966, 0, 0.1415], ["O", "1a", 0.4984, 0, 0.5292], ["O", "1a", 0.5143, 0, 0.3312], ["O", "1a", 0.8246, 0, 0.8723], ["O", "1a", 0.8317, 0, 0.6717], ["O", "1a", 0.8398, 0, 0.0707], ["O", "1a", 0.8498, 0, 0.2703], ["O", "1a", 0.851, 0, 0.4709], ["O", "1b", 0.0052, 0.5, 0.3901], ["O", "1b", 0.322, 0.5, 0.6627], ["O", "1b", 0.3303, 0.5, 0.8616], ["O", "1b", 0.3322, 0.5, 0.4616], ["O", "1b", 0.3391, 0.5, 0.0611], ["O", "1b", 0.3437, 0.5, 0.2611], ["O", "1b", 0.6748, 0.5, 0.7852], ["O", "1b", 0.682, 0.5, 0.9883], ["O", "1b", 0.687, 0.5, 0.583], ["O", "1b", 0.6923, 0.5, 0.1871], ["O", "1b", 0.699, 0.5, 0.3854], ["O", "1b", 0.9801, 0.5, 0.7917], ["O", "1b", 0.9887, 0.5, 0.9885], ["O", "1b", 0.9934, 0.5, 0.5929], ["O", "1b", 0.9987, 0.5, 0.1884]], "relaxed_in": "r²SCAN", "starting_structure": "a calculated one from the Materials Project"}, "values": {"band_gap_eV": 3.15, "gap_type": "indirect", "least_direct_gap_eV": 3.35, "sizes_of_the_largest_moments_within_atomic_spheres_μB": {"Cu": 0.74, "O": 0.13}}, "ground_state": {"method": "r²SCAN", "program": "dft", "energy_above_hull_meV_per_atom": 48, "band_gap_eV": 0.79, "magnetic_order": "antiferromagnetic"}, "notes_on_the_results": {"notes": ["The remaining notes are on the crystal's structure and ground state.", "The crystal's relaxation began in space group Pmm2 with 60 atoms in the primitive cell, and didn't keep that symmetry."]}, "run_times": {"this_property": ["HSE06 single point with band energies (120 atoms, 6 k-points, bands at 3 k-points, spin-polarised): 9.9 min on 32 vCPUs (Intel Xeon)."]}}